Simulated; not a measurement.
{"step": "Al(CH3)F2* → AlF2* + CH3*", "face": "NiAl(110)", "about": "Part of a network of reactions for the thermal atomic layer deposition of NiAl on itself. The slab was cut from the crystal at rev-vdW-DF2's lattice (a = 2.881 Å), and is 6.2 Å thick, with its lowest 50% of atoms held and Al and Ni outermost. In rev-vdW-DF2 it had the lowest surface energy of 8 endings of 5 low-index faces that aren't polar, each in its smallest cell, at chemical potentials midway between those of the film's equilibria with its two neighbouring solids. In rev-vdW-DF2's tests of this slab with Cl, CO and an adatom, a finer k-mesh than the energies' moved an energy of adsorption by up to 0.02 eV (1.2%), a wider cell (where the site was the same) by 0.01 eV (1.1%), and more held layers by 0.04 eV (2.9%), where the percentages are of those energies' mean size.", "method": "Plane-wave PAW DFT in our DFT code. rev-vdW-DF2 made the structures and vibrations, from starts that learned potentials proposed, and r²SCAN+rVV10, optB88-vdW and RPBE are single points on those structures. optB88-vdW is close kin to rev-vdW-DF2, so their agreement shows little, and RPBE has no dispersion, so it binds large fragments too weakly. A star marks what is adsorbed. Each fragment is alone in its cell on a clean face, where a film that grows is crowded and rough. Energies are electronic, with no zero-point energy unless they say so. The slab is Al32Ni32, with its lowest 32 atoms held, in a cell of 0.94 nm² by 25 Å, with a dipole correction. Its k-mesh is 2×2 shifted for structures and 3×3 for energies, which are extrapolated from a Gaussian smearing of 0.2 eV. Each energy had a search for lower electronic states. rev-vdW-DF2's also tested for a magnet, and the other methods have spin only where it found one. Wavenumbers are with the slab held still, so by the reduced mass the stretch of a bond to one of its atoms is too low, by up to about half where that atom is much the lighter. Reactants and products are each at their lowest found, and apart, from runs that aren't among those timed here. Free molecules and solids were relaxed in rev-vdW-DF2 too, in cells and meshes of their own, and each method has one cutoff for them and the slab. Atoms count as bonded within 1.22 times the sum of their covalent radii plus 0.1 Å, and hollows of different stacking aren't told apart.", "search": "The learned potential PET-MAD began 18 scans and 40 guesses with the bonds half made, and refined the lowest, which it also tried at 24 other places. Another learned potential climbed from 32 copies of the lowest tops. DFT tried 4 of the lowest paths, and a lower one may exist. Moves between sites and conformers are taken to be faster than the step. One calculator jumped between all these structures, which is the likely cause of any warning on its trajectory's energy.", "known_errors": ["Against 15 barriers of small molecules on Ru, Rh, Ir and NiAl, derived from measurements (three are those of functionals that match molecular beams, one of them RPBE), the mean absolute error was 0.41 eV (46% of the mean size) in rev-vdW-DF2, 0.50 (55%) in r²SCAN+rVV10, 0.35 (39%) in optB88-vdW and 0.16 (18%) in RPBE. On average rev-vdW-DF2 put the 7 from the gas 0.56 eV (77%) too low, the 5 splittings on the surface 0.29 eV (31%) too low and the 3 recombinations 0.28 eV (22%) too high. In rev-vdW-DF2, 29 differences between them of over 0.2 eV (0.87 on average) were 58% off, and 86% had the right sign. So rev-vdW-DF2 missed our pass mark (0.2 eV and 25%, with differences under 50% off and 85% right in sign). RPBE met it. Trends between faces are barely tested. No measured case had a halogen, a precursor or a large ligand, or was on Mo or a silicide.", "In all 26 whole reactions that were checked against tabulated enthalpies (of metal halides, carbonyls and RuO₄), all four methods put the way from the gaseous precursor to the film too far uphill, by a mean 1.6 to 1.9 eV a molecule (47% to 57% of the mean size). Their spread doesn't show this error, and how it's shared among the steps is unknown.", "A random 162 steps were searched again on PET-MAD alone, about three times as hard and from another seed. In rev-vdW-DF2 its top was over 0.1 eV lower (about 14% of a typical barrier) in 24, and that much higher in 11. Only 10 of the lower ones were converged saddles that lead to the products, and those were at most 0.5 eV lower.", "As a test of the program alone, VASP made r²SCAN+rVV10 single points on the same structures for 1099 steps of smaller fragments without spin. Its barriers differed from our DFT code's by a mean 0.004 eV (0.6% of their mean size), and by at most 0.03."], "outcome": "The top is a saddle that was converged on DFT's forces, with a negative curvature along its mode. DFT relaxations from its two sides gave the structures before and after it. Those could stop at 0.05 eV/Å, so either may be a shelf and no true minimum.", "top_above_the_reactants_eV": {"rev-vdW-DF2": 0.87, "r²SCAN+rVV10": 0.93, "optB88-vdW": 0.89, "RPBE": 0.91, "range": "0.06 eV, 7% of their mean size (0.06 eV without RPBE)"}, "top_above_the_free_molecule_eV": {"rev-vdW-DF2": -0.87, "r²SCAN+rVV10": -1.12, "optB88-vdW": -0.91, "RPBE": -0.08, "range": "1.04 eV, 140% of their mean size (0.25 eV without RPBE)", "signs": "agree"}, "reaction_energy_eV": {"rev-vdW-DF2": 0.65, "r²SCAN+rVV10": 0.54, "optB88-vdW": 0.8, "RPBE": 0.78, "range": "0.26 eV, 38% of their mean size (0.26 eV without RPBE)", "signs": "agree"}, "rates": {"about": "By transition-state theory, at kT/h over the highest in free energy of the top and the two sides, with no tunnelling, diffusion or count of equivalent paths. Where two fragments meet, a constant is per site, and is to be multiplied by both coverages. The adsorbate's atoms vibrate harmonically on a rigid slab, with imaginary modes and those under 50 cm⁻¹ raised to that, which understates the entropy of what is loosely bound.", "°C": [200, 300, 400], "forward": {"rev-vdW-DF2_zero_point_change_to_the_top_eV": -0.03, "rev-vdW-DF2_prefactor_over_the_top_at_300_°C_per_s": "5.3e+12", "log10_rate_constant_per_s": {"rev-vdW-DF2": [3.7, 5.3, 6.5], "r²SCAN+rVV10": [3.1, 4.8, 6.0], "optB88-vdW": [3.4, 5.1, 6.2], "RPBE": [3.3, 5.0, 6.1], "range": [0.6, 0.5, 0.5], "range_without_RPBE": [0.6, 0.5, 0.5]}}, "backward": {"rev-vdW-DF2_zero_point_change_to_the_top_eV": 0.01, "rev-vdW-DF2_prefactor_over_the_top_at_300_°C_per_s": "9.4e+12", "log10_rate_constant_per_s": {"rev-vdW-DF2": [10.5, 10.9, 11.3], "r²SCAN+rVV10": [8.7, 9.5, 10.0], "optB88-vdW": [11.8, 12.0, 12.2], "RPBE": [11.5, 11.8, 12.0], "range": [3.1, 2.5, 2.2], "range_without_RPBE": [3.1, 2.5, 2.2]}}, "from_the_gas": {"about": "Of an ideal gas that is trapped at every collision, and then either leaves or takes this step, on 15 sites a nm².", "collisions_per_site_and_s_at_10_Pa": [9000.0, 8200.0, 7600.0], "log10_chance_per_collision": {"rev-vdW-DF2": [0.0, 0.0, 0.0], "r²SCAN+rVV10": [0.0, 0.0, 0.0], "optB88-vdW": [0.0, 0.0, 0.0], "RPBE": [-4.4, -4.4, -4.3], "range": [4.4, 4.4, 4.3], "range_without_RPBE": [0.0, 0.0, 0.0]}}}, "in_rev-vdW-DF2": {"apart": {"Al(CH3)F2*": "Al to 2 Al and 1 Ni; F to 1 Al (×2)", "AlF2*": "Al to 2 Al and 2 Ni; F to 1 Al", "CH3*": "C to 1 Al and 2 Ni"}, "along_the_path": {"before": {"eV_against_the_top_on_the_structures_mesh": -0.76, "parting_Al1–C2_Å": 1.94, "bonded": "Al to 2 Al and 1 Ni; F to 1 Al (×2)"}, "top": {"eV_against_the_top_on_the_structures_mesh": 0.0, "parting_Al1–C2_Å": 2.79, "bonded": "Al to 2 Al and 1 Ni; C to 1 Al; F to 1 Al"}, "after": {"eV_against_the_top_on_the_structures_mesh": -0.16, "parting_Al1–C2_Å": 3.84, "bonded": "Al to 2 Al and 2 Ni; C to 1 Al; F to 1 Al"}}, "at_the_top": {"bonds_to_the_slab_Å": {"Al1–Ni(s)": [2.25], "Al1–Al(s)": [2.81, 3.1], "C2–Al(s)": [2.06], "F7–Al(s)": [1.96]}, "own_bonds_Å": {"C2–H3": 1.1, "C2–H4": 1.1, "C2–H5": 1.11, "Al1–F6": 1.66, "Al1–F7": 1.79}, "bader_charge_e": -0.36, "bader_charges_e": {"Al1": 2.15, "C2": -0.71, "H3": 0.02, "H4": 0.02, "H5": -0.02, "F6": -0.87, "F7": -0.95}, "work_function_eV": {"clean": 4.89, "with_it": 5.25}, "d_band_centre_of_the_bonded_atoms_when_clean_eV": -1.53, "largest_move_of_a_slab_atom_Å": 0.32, "wavenumbers_cm-1": "104i 61 89 93 120 158 165 215 232 319 415 542 560 619 828 1167 1379 1406 2878 2952 3009", "structure_Å": "Al1 0.00 0.00 1.95; C2 -2.70 -0.56 2.36; H3 -2.83 0.45 2.77; H4 -3.63 -1.12 2.58; H5 -1.92 -1.09 2.95; F6 0.54 -0.47 3.45; F7 -0.70 1.64 2.02; Al(s) -0.96 1.88 0.09; Al(s) -2.56 -0.58 0.31; Ni(s) -0.03 -0.58 -0.22"}}, "notes": ["No barrier was sought between the gas and its adsorbed state."], "run_times": ["a search for a fragment's poses with the learned potential PET-MAD (71 atoms): 353 s on 16 vCPUs (AMD EPYC).", "a search for a step's saddles with the learned potential PET-MAD (71 atoms): 1,319 s on 16 vCPUs (AMD EPYC).", "rev-vdW-DF2 search for a saddle and its ends in our DFT code, with the learned potential PET-MAD choosing the steps, 2 runs (71 atoms): 440 to 778 s each on 16 vCPUs (AMD EPYC).", "rev-vdW-DF2 relaxation of a slab in our DFT code (64 atoms): 23 s on 16 vCPUs (AMD EPYC).", "rev-vdW-DF2 single point on a slab in our DFT code, with a search for lower electronic states, 3 runs (64 to 71 atoms): 12 to 239 s each on 16 vCPUs (AMD EPYC).", "r²SCAN+rVV10 single point on a slab in our DFT code, with a search for lower electronic states, 2 runs (64 to 71 atoms): 68 to 134 s each on 16 vCPUs (AMD EPYC).", "optB88-vdW single point on a slab in our DFT code, with a search for lower electronic states, 2 runs (64 to 71 atoms): 25 to 57 s each on 16 vCPUs (AMD EPYC).", "RPBE single point on a slab in our DFT code, with a search for lower electronic states, 2 runs (64 to 71 atoms): 17 to 39 s each on 16 vCPUs (AMD EPYC).", "searches for saddles and their ends with a learned potential, and not DFT (71 atoms): 30 s on one shared H100.", "rev-vdW-DF2 force constants of an adsorbate by finite differences in our DFT code, 2 runs (71 atoms): 174 to 342 s each on 16 vCPUs (AMD EPYC)."]}